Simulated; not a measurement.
{"formula": "C8H24MnN2Se10Sn4", "space_group": "I-4", "property": "orbital make-up of the electronic states", "method": {"name": "r²SCAN+rVV10, with Löwdin's projections of the states", "program": "our DFT code", "known_error": "In our tests on 61 crystals, our DFT code and VASP agreed within 0.05 eV on a centre and 1 point on a share nine times in ten, but another choice of orbitals often changes a share by 10 to 60% of itself, and typically moves a centre by 0.1 eV, or by 0.3 for an early metal's d and 0.7 for a metal's p."}, "notes": ["Our DFT code projects the states on free atoms' orbitals, made orthogonal by Löwdin's method, and our own script averages over energy, so counts and shares are approximate.", "A shell's centre is the mean energy of the middle 80% of its filled states, over all its element's atoms, and its marks are the means around their 10% and 90% points. Its count includes its share of the bonds, so a formally empty shell has one too.", "Energies are from the valence-band top, and states are counted down to −12 eV, or −17 for Sn 5s. A shell may have gaps between its marks, so its centre is a mean and needn't be a level. Weight in a distant band can pull a mark far out, and the centre too.", "The shares of the highest filled and the lowest empty state are means over any states that are degenerate with them. Those within 0.3 eV can differ, since a flatter band nearby can outweigh that state.", "The rest of the states lies in shells that aren't named, such as most elements' outer s, or in no orbital, as between the atoms. Most metals' empty p shells aren't projected on, so their neighbours' counts and shares take in part of that weight.", "These states are calculated without spin–orbit coupling, which would split Se 4p and Sn 5p.", "The remaining notes are on the crystal's structure and ground state.", "Without a U, the gap in r²SCAN+rVV10 of a compound with moments on an open d shell can be several times too narrow.", "r²SCAN+rVV10 can choose the wrong magnetic order, or give one to a crystal that really has none."], "caution": "Some of these results are doubtful; see the notes after them.", "values": {"filled_shells": {"N 2p": {"electrons_per_atom": 2.3, "centre_eV": -7.66, "lower_mark_eV": -9.2, "upper_mark_eV": -5.6}, "H 1s": {"electrons_per_atom": 0.6, "centre_eV": -6.73, "lower_mark_eV": -10.3, "upper_mark_eV": -5.5}, "Mn 3d": {"electrons_per_atom": 5.3, "centre_eV": -2.51, "lower_mark_eV": -3.5, "upper_mark_eV": -0.7}, "Sn 5s": {"electrons_per_atom": 1.2, "centre_eV": -8.43, "lower_mark_eV": -13.7, "upper_mark_eV": -6.0}, "Sn 5p": {"electrons_per_atom": 1.6, "centre_eV": -3.49, "lower_mark_eV": -4.6, "upper_mark_eV": -2.1}, "C 2p": {"electrons_per_atom": 3.1, "centre_eV": -6.69, "lower_mark_eV": -9.2, "upper_mark_eV": -5.5}, "Se 4p": {"electrons_per_atom": 4.6, "centre_eV": -2.27, "lower_mark_eV": -5.0, "upper_mark_eV": -1.0}}, "shares_within_0.3_eV_of_the_valence_band_top_percent": {"Se 4p": 64, "Mn 3d": 26, "Sn 5p": 2, "C 2p": 1, "Sn 5s": 1, "the rest": 5}, "shares_within_0.3_eV_of_the_conduction_band_bottom_percent": {"Se 4p": 52, "Sn 5s": 32, "Mn 3d": 3, "Sn 5p": 2, "H 1s": 1, "C 2p": 1, "the rest": 9}, "shares_of_the_highest_filled_state_percent": {"Se 4p": 66, "Mn 3d": 25, "Sn 5p": 2, "C 2p": 1, "the rest": 5}, "shares_of_the_lowest_empty_state_percent": {"Se 4p": 49, "Sn 5s": 31, "H 1s": 3, "Sn 5p": 1, "the rest": 15}}, "structure": {"cell": {"a": 9.835, "c": 15.335}, "sites": [["N", "2a", 0, 0, 0], ["N", "2c", 0, 0.5, 0.25], ["H", "8g", 0.0284, 0.149, 0.0961], ["H", "8g", 0.0512, 0.3611, 0.1517], ["H", "8g", 0.0585, 0.7046, 0.2355], ["H", "8g", 0.0699, 0.1353, 0.9028], ["H", "8g", 0.0908, 0.3752, 0.3453], ["H", "8g", 0.095, 0.8087, 0.0143], ["Mn", "2b", 0, 0, 0.5], ["Sn", "8g", 0.0829, 0.3117, 0.6567], ["C", "8g", 0.0361, 0.6182, 0.1934], ["C", "8g", 0.0549, 0.8887, 0.0562], ["Se", "4f", 0, 0.5, 0.5547], ["Se", "8g", 0.1101, 0.7832, 0.7485], ["Se", "8g", 0.1293, 0.8069, 0.4292]], "relaxed_in": "r²SCAN+rVV10", "starting_structure": "a measured one from the Crystallography Open Database"}, "ground_state": {"method": "r²SCAN+rVV10", "program": "our DFT code", "energy_above_hull_meV_per_atom": 66, "magnetic_order": "antiferromagnetic"}, "notes_on_the_results": {"notes": ["What a shell has below the lowest energy that is counted, as in the 2s bands of N, O and F, is left out, so its count can be short. That limit may run through a band here, so the marks and centres of H 1s may depend on it.", "The remaining notes are on the crystal's structure and ground state.", "The spins lie 9.8 Å or more apart and hardly couple, so they would be paramagnetic at all but the lowest temperatures."]}, "run_times": {"this_property": ["Our DFT code, r²SCAN+rVV10 single point with density of states (98 atoms, 3×3×3 k-mesh, 144-point k-mesh for the density of states, spin-polarised): 22 min on 16 vCPUs (AMD EPYC)."]}}